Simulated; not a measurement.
{"material": "amorphous Si₆₆Al₂₆Ba₈ oxynitride with 34% N", "nominal_atomic_percent": {"Al": 10.28, "Ba": 3.16, "N": 20.56, "O": 39.91, "Si": 26.09}, "how_its_cells_were_made": "The learned potential PET-MAD-S 1.6 cooled 6 melts of about 98 atoms (starting temperature 3700 to 4300 K) at 82 to 95 K/ps, with its pressure corrected to DFT's, to 45% of their starting temperature, and then to 300 K in a few ps. VASP, in r²SCAN+rVV10 without spin, then relaxed each glass's atoms and volume at 0 K. Springs kept the hot anions from pairing. So fast a quench leaves more disorder than a real glass has, and the composition may really crystallise or unmix.", "cell": "Number 4 of 6. One cell's values scatter about the glass's.", "atoms_in_the_cell": {"Al": 10, "Ba": 3, "N": 20, "O": 38, "Si": 25}, "structure": {"method": "A learned potential's quench, last relaxed in r²SCAN+rVV10 by our DFT code.", "cubic_cell_side_angstrom": 11.029, "positions_angstrom": {"Al": [[0.33, 9.84, 6.47], [8.28, 1.79, 1.97], [1.61, 0.77, 9.38], [3.47, 5.78, 8.54], [0.81, 3.98, 5.34], [4.01, 9.35, 2.18], [6.39, 3.04, 0.24], [10.19, 7.87, 4.89], [7.31, 8.31, 0.0], [4.34, 2.19, 5.27]], "Ba": [[10.88, 4.73, 8.97], [10.78, 10.52, 3.05], [9.28, 5.77, 2.16]], "N": [[7.14, 9.98, 10.19], [6.79, 7.83, 4.94], [4.5, 3.37, 6.7], [6.58, 5.21, 5.84], [3.87, 8.89, 5.61], [1.89, 2.72, 6.17], [7.1, 7.81, 1.89], [2.81, 7.05, 7.47], [6.42, 6.98, 10.12], [0.3, 0.34, 7.76], [5.34, 8.27, 7.77], [9.15, 8.68, 11.01], [1.65, 10.85, 5.6], [9.74, 0.37, 10.15], [4.83, 6.16, 1.26], [3.15, 8.49, 0.74], [4.26, 0.48, 5.94], [4.71, 7.91, 3.22], [2.8, 1.39, 8.06], [8.24, 0.02, 1.43]], "O": [[8.21, 3.96, 4.04], [0.85, 5.37, 6.48], [5.07, 3.03, 1.43], [7.01, 3.44, 7.83], [6.99, 10.01, 3.59], [7.94, 3.24, 1.12], [2.21, 6.2, 1.97], [8.04, 2.03, 5.84], [7.39, 0.75, 8.05], [6.51, 1.6, 10.38], [0.9, 8.36, 9.9], [9.38, 2.42, 8.16], [0.23, 7.07, 3.63], [9.15, 8.3, 3.44], [10.05, 9.6, 5.38], [6.51, 5.59, 3.16], [9.33, 1.78, 3.4], [6.54, 1.37, 2.76], [3.62, 6.13, 10.3], [2.64, 4.24, 8.51], [5.66, 3.27, 4.18], [10.6, 6.38, 0.02], [5.27, 5.57, 8.13], [3.11, 10.22, 3.41], [1.06, 4.57, 3.71], [0.54, 2.19, 9.51], [0.52, 8.92, 1.11], [2.01, 10.74, 10.66], [7.61, 6.85, 7.62], [0.64, 8.0, 6.22], [3.88, 1.83, 3.6], [5.06, 0.18, 8.78], [5.83, 4.37, 10.35], [9.1, 6.58, 5.49], [5.31, 10.37, 1.6], [2.45, 6.52, 4.77], [3.09, 9.83, 7.89], [10.33, 3.18, 5.45]], "Si": [[5.84, 4.33, 7.14], [6.71, 4.51, 4.32], [5.17, 2.34, 2.82], [3.8, 8.46, 7.3], [1.52, 6.11, 3.47], [7.58, 8.5, 3.44], [9.02, 2.69, 4.72], [1.77, 9.19, 0.02], [6.72, 10.81, 2.19], [3.0, 3.06, 7.46], [5.13, 8.21, 4.78], [7.92, 2.13, 7.47], [7.58, 6.67, 5.99], [5.79, 6.87, 2.41], [10.66, 8.0, 10.98], [6.54, 0.31, 9.42], [10.3, 1.26, 8.92], [5.36, 5.82, 10.74], [1.52, 1.11, 6.71], [1.7, 6.74, 6.24], [6.23, 7.12, 8.45], [3.29, 6.81, 0.91], [4.0, 0.18, 7.63], [3.21, 10.42, 5.02], [8.69, 10.38, 10.87]]}}, "density": {"method": "The volume that VASP's r²SCAN+rVV10 gave after the learned potential's quench.", "known_error": "It was 4% from the measured density (root mean square) in 45 oxide glasses and dense films.", "g_per_cm3": 2.81}, "thermal_conductivity": {"method": "Calculated by the harmonic theory of Allen and Feldman, in r²SCAN+rVV10 without spin, by our plane-wave PAW DFT code. That relaxed the cell's atoms again at its volume, to 0.003 eV/Å, and found its force constants by perturbation theory, at 500 eV and Γ. They were interpolated to 4×4×4 wavevectors, with the long-ranged forces of the Born charges. A mode's diffusivity sums its couplings to the others by the heat flux, and we gave that sum's delta function a Gaussian's standard deviation of 1.6 meV, which is four spacings of the lower half of the modes. The modes have Bose–Einstein statistics, and the structure is frozen at every temperature. Anharmonicity, the long free paths of sound waves, any electrons' heat and a film's interfaces are left out.", "known_error": "It usually reads low, and it failed its check on films. For about 55 bulk oxide glasses at room temperature, it gave a median 0.8 of the measured value, and 0.65 to 1.1 for eight in ten. About a quarter of those were measured as diffusivities, which we multiplied by our own heat capacities. For 19 oxide and nitride films the median was 0.8 too, but that range was 0.5 to 1.6, and it predicted the changes between one laboratory's films no better than assuming none. In–Zn and In–Ga–Zn oxides read 0.45 to 0.75, and no oxide of Hf or Zr could be checked. Other temperatures are nearly unchecked, and the cold values can be much lower still, as Si₃N₄'s was at 100 K.", "at_300_k_w_per_m_k": 0.854, "along_x_y_and_z_at_300_k_w_per_m_k": [0.874, 0.853, 0.835], "by_temperature_w_per_m_k": {"100 K": 0.372, "150 K": 0.551, "200 K": 0.682, "250 K": 0.78, "300 K": 0.854, "400 K": 0.955, "500 K": 1.02, "600 K": 1.06}}, "dielectric_response": {"method": "Perturbation theory in r²SCAN+rVV10 by our DFT code, on a shifted 2×2×2 mesh, with the ions' part from the harmonic modes at Γ. One soft mode can dominate that part in a cell.", "known_error": "These weren't themselves checked against measurements. In 356 oxide cells both constants were a median 2% above those of a method in VASP, whose static constant erred by about 25% against measured oxides. That one was 1.6 to 1.8 times too high for five of nine films with much La or Zr, and only 0.4 to 0.6 of the four highest measured constants, those of Nb₂O₅, SrTa₂O₆, LaLuO₃ and a bismuth borate.", "electronic_dielectric_constant": 2.81, "static_dielectric_constant": 7.18, "mean_born_charges_e": {"Al": 2.65, "Ba": 2.67, "N": -2.13, "O": -1.79, "Si": 3.04}}, "run_times": ["r²SCAN+rVV10 relaxation, perturbation theory with a field and Allen–Feldman sums in our DFT code (96 atoms): 358 s on 16 vCPUs (AMD EPYC)."]}